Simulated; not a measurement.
{"formula": "Cs3La2PuSe6", "space_group": "C2/m", "property": "relaxed structure and formation energy", "method": {"name": "r²SCAN+rVV10", "program": "dft", "known_error": "On compounds of Pa to Cm in our tests, with or without rVV10, it missed over 50 measured formation enthalpies by 0.07 to 0.08 eV per atom and 147 volumes by 2.2% on average."}, "notes": ["A learned potential took the relaxation's first steps, and DFT finished it. No distortion of lower symmetry was looked for, except any that an order of spins or orbitals brings, so the crystal may be unstable against one.", "The values with spin–orbit coupling rest on a further run, with no atom moved and the spins started along c. All the others leave it out. With Pa to Cm we haven't tested the coupling's effect on the formation energy against measurement, and it can differ much between functionals and between programs.", "The hull is built from a list of measured and predicted phases of these elements, in the same method. Most of those were relaxed by a learned potential and then loosely by DFT, which in a few left the potential's cell as it was.", "In our tests the cohesive energies of Th to Cm missed by up to 1 eV per atom.", "The density takes Pu's mass number as 244.", "A label such as Cs1 counts that element's sites, in the structure's order.", "The formation energy is relative to bcc Cs, double hcp La, distorted δ-Pu (not its usual form, antiferromagnetic in r²SCAN+rVV10, unlike the real metal) and trigonal Se.", "Our list of phases has no other structure of this formula, so none was compared.", "A partly filled 5f shell has several states in r²SCAN, and a calculation can end in one that is up to 0.1 eV per atom above the lowest, with another gap and another ranking of the magnetic orders.", "The moments on plutonium are the spins alone, without the orbital moment, which opposes the spin and is usually as large or larger. The real moments on plutonium, and their order, may be quite different, or they may vanish. With five 5f electrons plutonium's real moment is about 1 μB at most, and with six it is zero, so a larger spin here doesn't mean a larger real moment.", "Plutonium has no stable isotope, so this crystal is radioactive.", "With spin–orbit coupling a gap in r²SCAN+rVV10 is usually too narrow, so it needn't be nearer the real one than the gap without.", "r²SCAN+rVV10 can choose the wrong magnetic order, or give one to a crystal that really has none."], "caution": "Some of these results are doubtful; see the notes after them.", "structure": {"cell": {"a": 7.661, "b": 13.225, "c": 8.689, "beta": 107.09}, "sites": [["Cs", "2a", 0, 0, 0], ["Cs", "4g", 0, 0.3315, 0], ["La", "4h", 0, 0.1665, 0.5], ["Pu", "2d", 0, 0.5, 0.5], ["Se", "4i", 0.2372, 0, 0.6923], ["Se", "8j", 0.2272, 0.3368, 0.6912]], "relaxed_in": "r²SCAN+rVV10", "before_relaxation": {"source": "a calculated one from the Alexandria database", "space_group": "C2/m", "cell": {"a": 7.733, "b": 13.393, "c": 8.746, "beta": 107.16}, "sites": [["Cs", "2a", 0, 0, 0], ["Cs", "4g", 0, 0.3318, 0], ["La", "4h", 0, 0.1665, 0.5], ["Pu", "2d", 0, 0.5, 0.5], ["Se", "4i", 0.237, 0, 0.6889], ["Se", "8j", 0.2258, 0.3369, 0.6882]]}}, "values": {"formation_energy_eV_per_atom": -2.005, "energy_above_hull_meV_per_atom": 3, "cohesive_energy_eV_per_atom": 4.56, "band_gap_eV": 0.99, "gap_is_direct": true, "least_direct_gap_eV": 0.99, "density_g_per_cm3": 5.5, "volume_Å3_per_atom": 35.06, "magnetic_order": "ferromagnetic", "kind_of_order_is_decided_in_this_method": false, "net_moment_μB_per_formula_unit": 5.0, "formation_energy_with_spin_orbit_eV_per_atom": -1.998, "band_gap_with_spin_orbit_eV": 0.86, "dimensions_of_bonding": 3, "is_polar": false, "nearest_neighbours_Å": {"Pu–Se": 2.96, "La–Se": 3.03, "Cs–Se": 3.6}, "neighbours": {"Cs1": "6 Se (4 at 3.60 and 2 at 3.65 Å) [CsSe₆ octahedron, angles 74 to 106°]", "Cs2": "6 Se (2 at 3.60, 2 at 3.61 and 2 at 3.64 Å) [CsSe₆ octahedron, angles 74 to 105°]", "La": "6 Se at 3.03 Å [LaSe₆ octahedron, angles 84 to 95°]", "Pu": "6 Se (4 at 2.96 and 2 at 2.97 Å) [PuSe₆ octahedron, angles 86 to 94°]", "Se1": "1 Pu at 2.97 Å, 2 La at 3.03 Å and 3 Cs (2 at 3.61 and 1 at 3.65 Å)", "Se2": "1 Pu at 2.96 Å, 2 La at 3.03 Å and 3 Cs (2 at 3.60 and 1 at 3.64 Å)"}, "lowest_mixture_of_other_formulas": [{"formula": "CsLaSe2", "space_group": "R-3m", "share_of_atoms": 0.667, "formation_energy_eV_per_atom": -2.095, "structure_is_by_analogy": true}, {"formula": "CsPuSe2", "space_group": "P6_3/mmc", "share_of_atoms": 0.333, "formation_energy_eV_per_atom": -1.832, "structure_is_from": "Alexandria"}], "energy_above_that_mixture_meV_per_atom": 3}, "notes_on_the_results": {"notes": ["Through its 6 Se, La shares edges with 3 La and 3 Pu. Through its 6 Se, Pu shares edges with 6 La. That count leaves out Cs.", "The magnetic order is undecided, since the lowest states are too close to rank with confidence.", "The band gap is direct, at a point near k = (0, 0.76, 0). Both edges of the gap belong to the majority spin. The valence bands are as high at the zone-boundary point k = (0, 1, 0), to within 0.01 eV. The conduction bands are as low at a point near k = (0.1, 0.67, −0.17), to within 0.01 eV. r²SCAN puts the filled 5f levels of plutonium too high and the empty ones too low, so the real gap may be much wider than r²SCAN's. Here k is in the reciprocal axes of the conventional cell."]}, "run_times": {"relaxation_and_ground_state": ["The learned potential PET-OMat, first guess at the structure, which DFT may not use (12 atoms): 10 s on 4 vCPUs (AMD EPYC).", "r²SCAN+rVV10 single point, 3 runs (12 atoms, spin-polarised): from 2.1 min (30 k-points, light settings) to 3.4 min (3×3×3 k-mesh) on 4 vCPUs (Intel Xeon), summing to 7.8 min.", "r²SCAN+rVV10 single point, 9 runs (spin-polarised): from 16 s (12 atoms, 36 k-points, light settings) to 1.8 min (24 atoms, 18 k-points, light settings) on 16 vCPUs, summing to 7.5 min.", "r²SCAN+rVV10 relaxation, 5 runs (spin-polarised): from 2.9 min (12 atoms, 100 k-points, 2 steps) to 17 min (24 atoms, 18 k-points, 7 steps) on 16 vCPUs, summing to 38 min.", "r²SCAN+rVV10 single point with band energies, 3 runs (12 atoms, spin-polarised): from 56 s (30 k-points, bands at 19 k-points) to 3.3 min (96 k-points, bands at 119 k-points) on 16 vCPUs, summing to 5.6 min.", "r²SCAN+rVV10+SOC single point with band energies, 2 runs (12 atoms, 30 k-points): 7.0 min (bands at 19 k-points) and 24 min (with a search for the band edges over many further k-points) on 16 vCPUs (Intel Xeon).", "Together these used 22 vCPU-hours."]}}